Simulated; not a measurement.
{"formula": "YPtSi2", "space_group": "Immm", "property": "relaxed structure and formation energy", "method": {"name": "r²SCAN", "program": "dft", "known_error": "On alloys and other crystals with few anions or none in our tests, it missed measured formation enthalpies by 0.05 eV per atom and volumes by 1.5% on average. Its competing phases and elements may have used any of our builds. Put on one zero, their energies agreed within 0.13 meV per atom in nine of ten, but about one magnetic run in fifty ended in another state."}, "notes": ["A learned potential took the relaxation's first steps, and DFT finished it. No distortion of lower symmetry was looked for, except any that an order of spins or orbitals brings, so the crystal may be unstable against one.", "The values with spin–orbit coupling rest on a further run, with no atom moved. All the others leave it out.", "The hull is built from a list of measured and predicted phases of these elements, in the same method. Most of those were relaxed by a learned potential and then loosely by DFT, which in a few left the potential's cell as it was.", "In our tests the cohesive energies of 22 transition metals missed by 0.4 eV per atom on average, and a compound carries its elements' errors in proportion.", "The states at the Fermi level are averaged over about 0.1 eV.", "A label such as Y1 counts that element's sites, in the structure's order.", "The formation energy is relative to hcp Y (ferromagnetic in r²SCAN, unlike the real metal; the moments lower that metal by about 40 meV per Y atom), fcc Pt and diamond Si."], "structure": {"cell": {"a": 4.235, "b": 8.465, "c": 16.048}, "sites": [["Y", "4g", 0, 0.2413, 0], ["Y", "4i", 0, 0, 0.2007], ["Pt", "8l", 0, 0.2456, 0.3514], ["Si", "4i", 0, 0, 0.4283], ["Si", "4j", 0.5, 0, 0.0724], ["Si", "8l", 0, 0.3507, 0.2016]], "relaxed_in": "r²SCAN", "before_relaxation": {"source": "a guess, made by putting other elements into another crystal's structure, and relaxing or resizing it with learned potentials", "space_group": "Immm", "cell": {"a": 4.257, "b": 8.479, "c": 15.911}, "sites": [["Y", "4g", 0, 0.242, 0], ["Y", "4i", 0, 0, 0.1992], ["Pt", "8l", 0, 0.2454, 0.3503], ["Si", "4i", 0, 0, 0.4278], ["Si", "4j", 0.5, 0, 0.0727], ["Si", "8l", 0, 0.3551, 0.1986]]}}, "values": {"formation_energy_eV_per_atom": -1.047, "energy_above_hull_meV_per_atom": 2, "cohesive_energy_eV_per_atom": 5.83, "band_gap_eV": 0.0, "states_at_fermi_level_per_eV_per_atom": 0.22, "unenhanced_sommerfeld_coefficient_mJ_per_K2_per_mol_of_atoms": 0.51, "density_g_per_cm3": 7.85, "volume_Å3_per_atom": 17.98, "magnetic_order": "none", "formation_energy_with_spin_orbit_eV_per_atom": -1.045, "band_gap_with_spin_orbit_eV": 0.0, "states_at_fermi_level_with_spin_orbit_per_eV_per_atom": 0.22, "dimensions_of_bonding": 3, "is_polar": false, "nearest_neighbours_Å": {"Si–Si": 2.3, "Pt–Si": 2.42, "Y–Si": 2.92}, "neighbours": {"Y1": "10 Si (4 at 3.16, 4 at 3.26 and 2 at 3.37 Å) and 4 Pt at 3.19 Å", "Y2": "8 Si (4 at 2.92, 2 at 2.95 and 2 at 2.97 Å) and 6 Pt (4 at 3.13 and 2 at 3.19 Å)", "Pt": "5 Si (3 at 2.42, 1 at 2.48 and 1 at 2.56 Å) and 5 Y (2 at 3.13 and 3 at 3.19 Å)", "Si1": "1 Si at 2.30 Å, 2 Pt at 2.42 Å and 4 Y at 3.26 Å [4 more Si at 3.23 Å]", "Si2": "1 Si at 2.32 Å, 2 Pt at 2.48 Å and 6 Y (2 at 2.95 and 4 at 3.16 Å)", "Si3": "3 Pt (2 at 2.42 and 1 at 2.56 Å), 1 Si at 2.53 Å and 4 Y (2 at 2.92, 1 at 2.97 and 1 at 3.37 Å) [4 more Si at 3.13 to 3.23 Å]"}, "shortest_distances_of_other_pairs_Å": {"Y–Y": 3.81, "Pt–Pt": 3.88}, "lowest_mixture_of_other_formulas": [{"formula": "Y2Pt3Si5", "space_group": "Ibam", "share_of_atoms": 0.625, "formation_energy_eV_per_atom": -1.024, "structure_is_by_analogy": true}, {"formula": "Y2PtSi3", "space_group": "P6/mmm", "share_of_atoms": 0.375, "formation_energy_eV_per_atom": -1.089, "structure_is_by_analogy": true}], "energy_above_that_mixture_meV_per_atom": 2}, "notes_on_the_results": {"notes": ["Another structure of this formula, one built by analogy with a form of CePtSi₂, in space group Cmcm, lies 1 meV per atom below the crystal, which counts as a tie, and has nearly the same volume.", "The relaxed crystal is itself among the listed phases, one built by analogy with a form of YPtGe₂.", "No lower state came from starting with parallel spins.", "Its electrons could fill whole bands, but these overlap the next by at least 1.51 eV."]}, "run_times": {"relaxation_and_ground_state": ["The learned potential PET-MAD, first guess at the structure, which DFT may not use (16 atoms): 11 s on 4 vCPUs (AMD EPYC).", "r²SCAN single point, 2 runs (16 atoms): 12 s (135 k-points, light settings) and 18 s (40 k-points, spin-polarised) on 4 vCPUs (AMD EPYC).", "r²SCAN single point, 3 runs (16 atoms): from 10 s to 11 s (both of those: 135 k-points, spin-polarised, light settings) on 16 vCPUs (AMD EPYC), summing to 31 s.", "r²SCAN relaxation, 2 runs (16 atoms): 15 s (135 k-points, 6 steps) and 17 s (288 k-points, 5 steps) on 16 vCPUs (AMD EPYC).", "r²SCAN single point with band energies (16 atoms, 160 k-points, bands at 146 k-points): 19 s on 16 vCPUs (AMD EPYC).", "r²SCAN single point with density of states (16 atoms, 80 k-points, 640-point k-mesh for the density of states): 17 s on 16 vCPUs (AMD EPYC).", "r²SCAN+SOC single point with density of states (16 atoms, 80 k-points, 640-point k-mesh for the density of states): 40 s on 16 vCPUs (AMD EPYC).", "Together these used 40 vCPU-minutes."]}}